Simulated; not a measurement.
{"formula": "Ag8In2Ga", "space_group": "C2/m", "property": "electric field gradients and quadrupole couplings", "method": {"name": "r²SCAN", "program": "dft", "known_error": "In our tests on 74 crystals, 83 quadrupole couplings of various elements lay typically 10% from the measured ones, and within 25% four times in five, though small ones can be far off."}, "notes": ["The gradients are for atoms at rest. Vzz is the tensor's principal value of largest size. A coupling is the size of eQVzz/h, for the isotope's tabulated quadrupole moment Q (Stone, IAEA, INDC(NDS)-0833, 2021). A site's number counts its element's sites in the structure's order.", "Spin–orbit coupling is left out, which can move the gradients at and beside In. In our tests it moved some heavy elements' by next to nothing, and Bi's in Bi₂Se₃ by over half."], "caution": "Some of these results are doubtful; see the notes after them.", "values": {"sites": {"Ag1": {"Vzz_1e21_V_per_m2": -1.41, "asymmetry": 0.92}, "Ag2": {"Vzz_1e21_V_per_m2": 1.16, "asymmetry": 0.6}, "Ag3": {"Vzz_1e21_V_per_m2": -1.79, "asymmetry": 0.95}, "Ag4": {"Vzz_1e21_V_per_m2": 1.55, "asymmetry": 0.58}, "In": {"Vzz_1e21_V_per_m2": -2.57, "asymmetry": 0.23, "isotope": "115In", "quadrupole_coupling_size_MHz": 47.9, "highest_NQR_line_MHz": 7.95}, "Ga": {"Vzz_1e21_V_per_m2": 0.75, "asymmetry": 0.26, "Vzz_axis": "along b", "isotope": "69Ga", "quadrupole_coupling_size_MHz": 3.09, "highest_NQR_line_MHz": 1.56}}}, "structure": {"cell": {"a": 14.991, "b": 4.206, "c": 6.52, "beta": 105.13}, "sites": [["Ag", "4i", 0.0877, 0, 0.4431], ["Ag", "4i", 0.1752, 0, 0.9134], ["Ag", "4i", 0.3635, 0, 0.8182], ["Ag", "4i", 0.4585, 0, 0.2687], ["In", "4i", 0.2794, 0, 0.3521], ["Ga", "2a", 0, 0, 0]], "relaxed_in": "r²SCAN", "starting_structure": "a calculated one from the Alexandria database"}, "ground_state": {"method": "r²SCAN", "program": "dft", "energy_above_hull_meV_per_atom": 29, "magnetic_order": "none"}, "notes_on_the_results": {"notes": ["At Ga, a coarser mesh of k-points changes the gradient by 12%.", "By Löwdin's projections, Ga's p orbital along the axis of Vzz holds 0.88 electrons, and the two across it 0.91 each on average. These counts move charge from anions to cations, so they compare only between sites with like neighbours, and to about 0.03 electron. In our tests an imbalance of under 0.2 electron followed the gradient poorly.", "At Ag1, Ag2, Ag3, Ag4 and In, a coarser mesh of k-points may change the gradient by up to a quarter, or by 0.04 × 10²¹ V/m² where it is small.", "Where the asymmetry is near 1, Vzz's sign and axis say little."]}, "run_times": {"this_property": ["r²SCAN single point with electric field gradients, 2 runs (11 atoms): 14 s (450 k-points) and 25 s (1,024 k-points) on 16 vCPUs (AMD EPYC).", "r²SCAN single point (11 atoms, 450 k-points): 22 s on 16 vCPUs (AMD EPYC).", "Together these used 16 vCPU-minutes."]}}